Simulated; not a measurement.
{"material": "amorphous Sn₄₀Zn₃₆In₂₄ oxide", "nominal_atomic_percent": {"In": 9.52, "O": 60.32, "Sn": 15.87, "Zn": 14.29}, "how_its_cells_were_made": "The learned potential PET-MAD-S 1.6 cooled 6 melts of about 101 atoms (starting temperature 3500 to 4000 K) at 77 to 87 K/ps, with its pressure corrected to DFT's, to 45% of their starting temperature, and then to 300 K in a few ps. VASP, in r²SCAN+rVV10 without spin, then relaxed each glass's atoms and volume at 0 K. Springs kept the hot anions from pairing. So fast a quench leaves more disorder than a real glass has, and the composition may really crystallise or unmix.", "cell": "Number 1 of 6. One cell's values scatter about the glass's.", "atoms_in_the_cell": {"In": 10, "O": 61, "Sn": 16, "Zn": 14}, "structure": {"method": "A learned potential's quench, last relaxed in r²SCAN+rVV10 by our DFT code.", "cubic_cell_side_angstrom": 10.918, "positions_angstrom": {"In": [[1.59, 5.89, 10.42], [9.56, 9.6, 7.42], [4.19, 10.23, 7.37], [0.16, 3.37, 9.38], [3.98, 1.72, 5.1], [9.55, 7.07, 5.54], [8.54, 5.95, 10.47], [6.85, 9.83, 5.52], [5.61, 6.81, 7.18], [10.14, 4.09, 4.82]], "O": [[0.05, 10.89, 3.24], [0.28, 9.67, 8.8], [3.19, 4.16, 2.29], [10.63, 2.23, 5.32], [7.61, 2.73, 1.48], [10.5, 6.84, 10.25], [7.27, 9.04, 3.38], [2.64, 1.52, 10.15], [10.16, 8.55, 3.99], [7.83, 2.77, 6.67], [0.2, 8.15, 6.41], [2.1, 7.57, 9.37], [7.97, 10.92, 1.61], [2.17, 9.08, 3.48], [0.28, 3.61, 2.96], [5.9, 8.94, 7.7], [2.66, 9.13, 6.32], [6.49, 3.54, 8.77], [10.5, 1.71, 10.65], [7.38, 7.63, 0.3], [6.02, 5.31, 3.07], [4.35, 3.86, 5.45], [3.11, 6.41, 3.81], [2.96, 2.46, 7.07], [2.24, 1.43, 2.14], [10.84, 6.02, 4.1], [6.67, 5.28, 6.3], [0.49, 1.64, 8.23], [5.53, 9.54, 10.61], [5.06, 1.07, 8.47], [1.17, 6.61, 1.84], [4.26, 3.81, 10.33], [1.56, 4.35, 5.2], [7.95, 0.15, 7.13], [7.36, 1.39, 10.03], [7.58, 6.52, 8.59], [10.66, 10.75, 6.12], [0.58, 10.17, 0.4], [8.21, 8.44, 6.27], [1.65, 4.66, 8.43], [5.18, 0.12, 5.76], [3.47, 6.62, 0.51], [1.38, 3.96, 0.14], [5.45, 7.86, 5.26], [9.19, 4.28, 9.28], [5.1, 8.0, 2.31], [6.73, 4.89, 0.41], [9.62, 8.61, 1.47], [8.1, 0.36, 4.34], [3.57, 6.33, 6.87], [5.09, 7.1, 9.37], [8.66, 9.26, 9.36], [9.53, 5.22, 6.5], [5.62, 2.34, 3.85], [3.21, 10.08, 9.18], [8.2, 3.61, 4.04], [8.29, 6.5, 3.59], [2.13, 0.76, 4.96], [3.02, 9.24, 0.98], [4.89, 1.73, 0.79], [9.33, 5.42, 1.44]], "Sn": [[2.78, 4.49, 6.72], [7.99, 4.65, 7.67], [10.12, 6.99, 2.5], [0.96, 0.46, 9.76], [2.94, 2.76, 0.85], [10.31, 8.79, 10.48], [6.83, 8.37, 9.45], [6.24, 2.96, 10.79], [1.62, 5.04, 3.28], [0.97, 9.72, 4.94], [3.7, 8.4, 10.22], [3.09, 7.7, 2.26], [6.38, 7.22, 3.61], [9.13, 10.04, 3.02], [6.96, 1.6, 8.09], [7.78, 4.57, 2.37]], "Zn": [[6.56, 3.6, 5.22], [1.54, 8.22, 7.73], [0.8, 1.81, 3.5], [3.39, 7.59, 5.34], [3.71, 2.6, 8.82], [8.84, 1.28, 0.42], [1.75, 10.49, 1.98], [4.54, 0.34, 10.37], [1.12, 1.54, 6.46], [6.58, 9.2, 1.4], [7.09, 1.45, 2.96], [4.6, 4.13, 3.54], [9.09, 1.25, 5.76], [5.02, 5.67, 10.76]]}}, "density": {"method": "The volume that VASP's r²SCAN+rVV10 gave after the learned potential's quench.", "known_error": "It was 4% from the measured density (root mean square) in 45 oxide glasses and dense films.", "g_per_cm3": 6.3}, "thermal_conductivity": {"method": "Calculated by the harmonic theory of Allen and Feldman, in r²SCAN+rVV10 without spin, by our plane-wave PAW DFT code. That relaxed the cell's atoms again at its volume, to 0.003 eV/Å, and found its force constants by perturbation theory, at 500 eV and Γ. They were interpolated to 4×4×4 wavevectors, with the long-ranged forces of the Born charges. A mode's diffusivity sums its couplings to the others by the heat flux, and we gave that sum's delta function a Gaussian's standard deviation of 0.98 meV, which is four spacings of the lower half of the modes. The modes have Bose–Einstein statistics, and the structure is frozen at every temperature. Anharmonicity, the long free paths of sound waves, any electrons' heat and a film's interfaces are left out.", "known_error": "It usually reads low, and it failed its check on films. For about 55 bulk oxide glasses at room temperature, it gave a median 0.8 of the measured value, and 0.65 to 1.1 for eight in ten. About a quarter of those were measured as diffusivities, which we multiplied by our own heat capacities. For 19 oxide and nitride films the median was 0.8 too, but that range was 0.5 to 1.6, and it predicted the changes between one laboratory's films no better than assuming none. In–Zn and In–Ga–Zn oxides read 0.45 to 0.75, and no oxide of Hf or Zr could be checked. Other temperatures are nearly unchecked, and the cold values can be much lower still, as Si₃N₄'s was at 100 K.", "at_300_k_w_per_m_k": 0.761, "along_x_y_and_z_at_300_k_w_per_m_k": [0.728, 0.785, 0.772], "by_temperature_w_per_m_k": {"100 K": 0.427, "150 K": 0.562, "200 K": 0.654, "250 K": 0.718, "300 K": 0.761, "400 K": 0.814, "500 K": 0.843, "600 K": 0.86}}, "dielectric_response": {"method": "Perturbation theory in r²SCAN+rVV10 by our DFT code, on a shifted 2×2×2 mesh, with the ions' part from the harmonic modes at Γ. One soft mode can dominate that part in a cell.", "known_error": "These weren't themselves checked against measurements. In 356 oxide cells both constants were a median 2% above those of a method in VASP, whose static constant erred by about 25% against measured oxides. That one was 1.6 to 1.8 times too high for five of nine films with much La or Zr, and only 0.4 to 0.6 of the four highest measured constants, those of Nb₂O₅, SrTa₂O₆, LaLuO₃ and a bismuth borate.", "electronic_dielectric_constant": 4.28, "static_dielectric_constant": 13.7, "mean_born_charges_e": {"In": 3.27, "O": -2.07, "Sn": 3.95, "Zn": 2.19}}, "run_times": ["r²SCAN+rVV10 relaxation, perturbation theory with a field and Allen–Feldman sums in our DFT code (101 atoms): 689 s on 16 vCPUs (AMD EPYC)."]}